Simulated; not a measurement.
{"formula": "TmSb", "space_group": "Pm-3m", "property": "band gap", "method": {"name": "HSE06, without phonons or spin–orbit coupling", "program": "our DFT code", "known_error": "In our tests HSE06 closed several narrow gaps, of up to 0.3 eV, and an optical one of 0.75 eV. A zero can also be false where the real crystal has a lower symmetry."}, "notes": ["The remaining notes are on the crystal's structure and ground state.", "Tm is calculated as trivalent, with its 4f electrons held in the core, so their moment and levels are left out. Its PAW file is pslibrary's, regenerated with an added f projector that was set by agreement with VASP.", "The ground state's values with spin–orbit coupling are our DFT code's without it, plus the changes that VASP finds in r²SCAN, since our DFT code can't add it with our PAW files that hold 4f electrons in the core."], "values": {"band_gap_eV": 0.0}, "structure": {"cell": {"a": 3.726}, "sites": [["Tm", "1a", 0, 0, 0], ["Sb", "1b", 0.5, 0.5, 0.5]], "relaxed_in": "r²SCAN+rVV10", "starting_structure": "a calculated one from the Open Quantum Materials Database"}, "ground_state": {"method": "r²SCAN+rVV10", "program": "our DFT code", "energy_above_hull_meV_per_atom": 444, "band_gap_eV": 0.0, "band_gap_with_spin_orbit_eV": 0.0, "magnetic_order_without_4f_moments": "none"}, "notes_on_the_results": {"notes": ["The remaining notes are on the crystal's structure and ground state.", "The crystal lies 444 meV per atom above another structure of this formula, a measured one (COD 9008752) in space group Fm-3m."]}, "run_times": {"this_property": ["Our DFT code, HSE06 single point with band energies (2 atoms, 7×7×7 k-mesh, bands at 6 k-points): 48 s on 16 vCPUs (AMD EPYC)."]}}